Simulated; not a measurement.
{"formula": "Ti2In5", "space_group": "P4/mbm", "property": "dilute substitutional solute", "of": {"solute": "Cu"}, "method": {"name": "r²SCAN supercell, relaxed in a fixed cell and corrected for its strain", "program": "dft", "known_error": "In pure non-magnetic metals, plain r²SCAN missed 22 measured heats of solution by 0.13 eV on average and up to 0.5, 32 changes of volume by 0.6 Å³ and up to 3.8, with transition metals' the worst, and 18 bindings with a vacancy by 0.07 eV and up to 0.2, and all three heats at saturation were 0.3 to 0.7 eV too high; no compound was checked; no magnet was checked in this functional."}, "notes": ["One atom of Cu took the place of one of In or Ti in an antiferromagnetic supercell of 56 atoms that repeats every 11.7 Å, and the atoms were relaxed in the fixed cell. Each of three unlike sites was calculated.", "An element's sites are numbered in the order in which the structure lists them.", "The remaining notes are on the crystal's structure and ground state.", "r²SCAN can give a metal moments that are too large, or that the real one lacks, and can choose the wrong order."], "caution": "Some of these results are doubtful; see the notes after them.", "structure": {"cell": {"a": 10.025, "c": 3.004}, "sites": [["Ti", "4g", 0.1796, 0.6796, 0], ["In", "2c", 0, 0.5, 0.5], ["In", "8j", 0.0641, 0.207, 0.5]], "relaxed_in": "r²SCAN", "starting_structure": "a measured one from the Crystallography Open Database"}, "values": {"heat_of_solution_from_its_element_eV": null, "heat_of_solution_at_saturation_eV": null, "change_of_volume_Å3_per_solute_atom": null}, "ground_state": {"method": "r²SCAN", "program": "dft", "energy_above_hull_meV_per_atom": 0, "magnetic_order": "antiferromagnetic"}, "notes_on_the_results": {"notes": ["With the Cu on Ti, a check fails. It changes the moments of atoms over 5.1 Å away by up to 0.5 μB, so the supercell has left the crystal's magnetic state. So the numbers below are only as calculated, and none counts as a value.", "Its heat of solution on In1 is 0.02 eV, counted from fcc Cu (space group Fm-3m). That is for the growth of the host that favours the solute most, with a chemical potential, counted from the element at 0 K, of −0.24 eV for In, in equilibrium with solid TiIn from the Materials Project. The heat would be 0.36 eV on In2 and 0.63 eV on Ti, in the growth that favours each. So those differences needn't be site preferences. The Cu prefers the site of In1 to that of Ti by 1.20 eV where the host is grown poorest in In, and the site of In1 to that of Ti by 0.38 eV where it is poorest in Ti. At saturation the heat on In1 is 0.09 eV, with chemical potentials, counted from the elements at 0 K, of 0.00 eV for Cu and −0.16 eV for In, in equilibrium with elemental Cu and solid Ti₂Cu₂In (structure by analogy). That heat depends on how stable solid Ti₂Cu₂In really is, for which only a predicted structure was used. The higher the heat at saturation, the less dissolves.", "With the Cu on In1, relaxing moves the nearest atoms: 4 Ti by 0.02 Å inwards; 6 In by 0.18 Å inwards on average. The Cu stays on the site, and as nearest neighbours has 6 In at 2.82 to 2.85 Å and 4 Ti at 2.94 Å. By the cell's stress and the host's bulk modulus, each atom of Cu would shrink the crystal by 9.4 Å³, or 43% of a mean atom's volume. For the fixed cell's strain, 0.01 eV has been taken off its energy there. The Cu itself has next to no moment. The cell has a net moment of 0.20 μB.", "On In2 the Cu would change the volume by −9.0 Å³, and has 6 In at 2.79 to 3.10 Å and 4 Ti at 2.91 to 3.14 Å.", "No site between the atoms was calculated. Each cell was relaxed again after the Cu had been pushed 0.3 Å off its place, so that no symmetry could hold it. That gained no more than 0.02 eV. A lower form may still have been missed. Zero-point motion and the entropy of vibrations are left out."]}, "run_times": {"this_property": ["Choice of a supercell: 3 s on 16 vCPUs (AMD EPYC).", "r²SCAN single point, 12 runs (spin-polarised): from 31 s (14 atoms, 500 k-points) to 7.1 min (56 atoms, 5×5×5 k-mesh) on 16 vCPUs, summing to 30 min.", "r²SCAN relaxation in a fixed cell, 10 runs (56 atoms, 3×3×3 k-mesh, spin-polarised): from 86 s (4 steps) to 6.0 min (6 steps) on 16 vCPUs (AMD EPYC), summing to 31 min.", "Together these used 16 vCPU-hours.", "Its runs, timed or not, include those on the perfect crystal, but not any shared ones behind its elements' energies and its competing phases."]}}